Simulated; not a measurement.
{"formula": "BaIF", "space_group": "P4/nmm", "property": "band gap under pressure", "method": {"name": "r²SCAN+rVV10, from cells of slightly less and more volume with the shape and atoms relaxed, at 0 K", "program": "dft", "known_error": "In our tests of r²SCAN on nine mostly stiff crystals without moments, the gap's dE/d ln V was on average 1.0 eV from the measured one and its dE/dP 7 meV per GPa, though a soft crystal's error per GPa can be many times that."}, "notes": ["The slopes leave out spin–orbit coupling, which can change them.", "The remaining notes are on the crystal's structure and ground state.", "The gap of a halide in r²SCAN+rVV10 is typically 25 to 35% too narrow, by our tests.", "With spin–orbit coupling a gap in r²SCAN+rVV10 is usually too narrow, so it needn't be nearer the real one than the gap without."], "values": {"gap_slope_with_pressure_meV_per_GPa": -82.4, "gap_slope_with_log_volume_eV": 2.79, "least_direct_gap_slope_with_log_volume_eV": 2.79, "hydrostatic_bulk_modulus_GPa": 33.8}, "measured": ["The measured bulk modulus is 36 ± 5 GPa, at room temperature, by high-pressure X-ray diffraction, on a powder (Decremps et al., Physical Review B, 1999).", "A bulk modulus that is fitted to volumes under pressure depends on how fast the fit lets it rise with pressure, and can be off by several per cent. At room temperature it also tends to lie below its value at 0 K.", "Measured: bulk modulus 47 GPa.", "Measured: bulk modulus 36 GPa (powder, high-pressure X-ray diffraction)."], "structure": {"origin_choice": 2, "cell": {"a": 4.656, "c": 7.885}, "sites": [["Ba", "2c", 0.25, 0.25, 0.1692], ["I", "2c", 0.25, 0.25, 0.6528], ["F", "2a", 0.75, 0.25, 0]], "relaxed_in": "r²SCAN+rVV10", "starting_structure": "a measured one from the Crystallography Open Database"}, "ground_state": {"method": "r²SCAN+rVV10", "program": "dft", "energy_above_hull_meV_per_atom": 0, "band_gap_eV": 4.4, "band_gap_with_spin_orbit_eV": 4.06, "magnetic_order": "none"}, "notes_on_the_results": {"notes": ["With 2% less and more volume (steps of 0.02 in ln V), and the shape and atoms relaxed, the pressure changes by +0.73 and −0.62 GPa, which is a bulk modulus of 33.8 GPa. Each 1% of volume changes a by 0.18% and c by 0.65%.", "The r²SCAN+rVV10 gap changes by −54 meV when squeezed and by +57 meV when stretched, so dE/d ln V is 2.79 eV and dE/dP is −82.4 meV per GPa.", "The gap stays direct, so the least direct gap has nearly the same slope."]}, "run_times": {"this_property": ["r²SCAN+rVV10 relaxation in a fixed cell, 7 runs (6 atoms, 216 k-points): from 12 s (2 steps) to 25 s (4 steps) on 4 vCPUs (AMD EPYC), summing to 2.3 min.", "r²SCAN+rVV10 single point with band energies, 3 runs (6 atoms, 75 k-points): from 8 s to 9 s (both of those: bands at 34 k-points) on 4 vCPUs (AMD EPYC), summing to 26 s.", "Together these used 11 vCPU-minutes."]}}